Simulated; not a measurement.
{"step": "CHCHCCH(O)CH2CH2CC* + O* → CCHCCH(O)CH2CH2CC* + OH*", "face": "Ir(100)", "about": "Part of a network of reactions for the thermal atomic layer deposition of Ir on itself. The slab was cut from the crystal at rev-vdW-DF2's lattice (a = 3.859 Å), and is 7.7 Å thick, with its lowest 60% of atoms held. In rev-vdW-DF2 its surface energy is 22% above that of the lowest face that was tried, (111). In rev-vdW-DF2's tests of this slab with Cl, CO and an adatom, a finer k-mesh than the energies' moved an energy of adsorption by up to 0.009 eV (0.5%), a wider cell (where the site was the same) by 0.02 eV (0.9%), and more held layers by 0.06 eV (3.3%), where the percentages are of those energies' mean size. This face is as it was cut. A real clean Ir(100) takes on a denser, nearly hexagonal top layer, which many adsorbates undo, and which wasn't calculated.", "method": "Plane-wave PAW DFT in our DFT code. rev-vdW-DF2 made the structures and vibrations, from starts that learned potentials proposed, and r²SCAN+rVV10, optB88-vdW and RPBE are single points on those structures. optB88-vdW is close kin to rev-vdW-DF2, so their agreement shows little, and RPBE has no dispersion, so it binds large fragments too weakly. A star marks what is adsorbed. Each fragment is alone in its cell on a clean face, where a film that grows is crowded and rough. Energies are electronic, with no zero-point energy unless they say so. The slab is Ir125, with its lowest 75 atoms held, in a cell of 1.86 nm² by 25 Å, with a dipole correction. Its k-mesh is 2×2 shifted for structures and 3×3 shifted for energies, which are extrapolated from a Gaussian smearing of 0.2 eV. Each energy had a search for lower electronic states. rev-vdW-DF2's also tested for a magnet, and the other methods have spin only where it found one. Wavenumbers are with the slab held still, so by the reduced mass the stretch of a bond to one of its atoms is too low, by up to about half where that atom is much the lighter. Reactants and products are each at their lowest found, and apart, from runs that aren't among those timed here. Atoms count as bonded within 1.22 times the sum of their covalent radii plus 0.1 Å, and hollows of different stacking aren't told apart.", "search": "The learned potential PET-MAD began 18 scans and 40 guesses with the bonds half made, and refined the lowest, which it also tried at 24 other places. Another learned potential climbed from 32 copies of the lowest tops. DFT tried 2 of the lowest paths, and a lower one may exist. Moves between sites and conformers are taken to be faster than the step. One calculator jumped between all these structures, which is the likely cause of any warning on its trajectory's energy.", "known_errors": ["Against 15 barriers of small molecules on Ru, Rh, Ir and NiAl, derived from measurements (three are those of functionals that match molecular beams, one of them RPBE), the mean absolute error was 0.41 eV (46% of the mean size) in rev-vdW-DF2, 0.50 (55%) in r²SCAN+rVV10, 0.35 (39%) in optB88-vdW and 0.16 (18%) in RPBE. On average rev-vdW-DF2 put the 7 from the gas 0.56 eV (77%) too low, the 5 splittings on the surface 0.29 eV (31%) too low and the 3 recombinations 0.28 eV (22%) too high. In rev-vdW-DF2, 29 differences between them of over 0.2 eV (0.87 on average) were 58% off, and 86% had the right sign. So rev-vdW-DF2 missed our pass mark (0.2 eV and 25%, with differences under 50% off and 85% right in sign). RPBE met it. Trends between faces are barely tested. No measured case had a halogen, a precursor or a large ligand, or was on Mo or a silicide.", "A random 162 steps were searched again on PET-MAD alone, about three times as hard and from another seed. In rev-vdW-DF2 its top was over 0.1 eV lower (about 14% of a typical barrier) in 24, and that much higher in 11. Only 10 of the lower ones were converged saddles that lead to the products, and those were at most 0.5 eV lower.", "As a test of the program alone, VASP made r²SCAN+rVV10 single points on the same structures for 1099 steps of smaller fragments without spin. Its barriers differed from our DFT code's by a mean 0.004 eV (0.6% of their mean size), and by at most 0.03."], "outcome": "The top is a saddle that was converged on DFT's forces, with a negative curvature along its mode. DFT relaxations from its two sides gave the structures before and after it. Those could stop at 0.05 eV/Å, so either may be a shelf and no true minimum.", "top_above_the_reactants_eV": {"rev-vdW-DF2": 0.85, "r²SCAN+rVV10": 0.85, "optB88-vdW": 0.93, "RPBE": 0.89, "range": "0.08 eV, 9% of their mean size (0.08 eV without RPBE)"}, "reaction_energy_eV": {"rev-vdW-DF2": 0.3, "r²SCAN+rVV10": 0.19, "optB88-vdW": 0.34, "RPBE": 0.24, "range": "0.15 eV, 56% of their mean size (0.15 eV without RPBE)", "signs": "agree"}, "rates": {"about": "By transition-state theory, at kT/h over the highest in free energy of the top and the two sides, with no tunnelling, diffusion or count of equivalent paths. Where two fragments meet, a constant is per site, and is to be multiplied by both coverages. The adsorbate's atoms vibrate harmonically on a rigid slab, with imaginary modes and those under 50 cm⁻¹ raised to that, which understates the entropy of what is loosely bound.", "°C": [200, 300, 400], "forward": {"rev-vdW-DF2_zero_point_change_to_the_top_eV": -0.16, "rev-vdW-DF2_prefactor_over_the_top_at_300_°C_per_s": "7.5e+12", "log10_rate_constant_per_s": {"rev-vdW-DF2": [5.5, 6.8, 7.8], "r²SCAN+rVV10": [5.5, 6.8, 7.8], "optB88-vdW": [4.6, 6.1, 7.2], "RPBE": [5.0, 6.4, 7.5], "range": [0.9, 0.7, 0.6], "range_without_RPBE": [0.9, 0.7, 0.6]}}, "backward": {"rev-vdW-DF2_zero_point_change_to_the_top_eV": -0.16, "rev-vdW-DF2_prefactor_over_the_top_at_300_°C_per_s": "4.7e+12", "log10_rate_constant_per_s": {"rev-vdW-DF2": [8.5, 9.2, 9.8], "r²SCAN+rVV10": [7.4, 8.3, 9.0], "optB88-vdW": [8.1, 9.0, 9.5], "RPBE": [7.5, 8.4, 9.1], "range": [1.1, 0.9, 0.8], "range_without_RPBE": [1.1, 0.9, 0.8]}}}, "in_rev-vdW-DF2": {"apart": {"CHCHCCH(O)CH2CH2CC*": "C to 3 Ir; C to 2 Ir (×3); O to 2 Ir; C to 1 Ir", "O*": "O to 2 Ir", "CCHCCH(O)CH2CH2CC*": "C to 3 Ir; C to 2 Ir (×3); O to 2 Ir; C to 1 Ir", "OH*": "O to 2 Ir"}, "along_the_path": {"before": {"eV_against_the_top_on_the_structures_mesh": -0.92, "parting_C15–H16_Å": 1.1, "forming_H16–O17_Å": 2.42, "bonded": "C to 2 Ir (×4); O to 2 Ir (×2); C to 1 Ir"}, "top": {"eV_against_the_top_on_the_structures_mesh": 0.0, "parting_C15–H16_Å": 1.4, "forming_H16–O17_Å": 1.25, "bonded": "C to 2 Ir (×4); O to 2 Ir (×2)"}, "after": {"eV_against_the_top_on_the_structures_mesh": -0.55, "parting_C15–H16_Å": 2.4, "forming_H16–O17_Å": 0.98, "bonded": "C to 2 Ir (×4); O to 2 Ir (×2); C to 1 Ir"}}, "at_the_top": {"bonds_to_the_slab_Å": {"C1–Ir(s)": [1.98, 2.02], "C2–Ir(s)": [2.1, 2.13], "O11–Ir(s)": [2.1, 2.12], "C12–Ir(s)": [2.05, 2.12], "C15–Ir(s)": [2.0, 2.05], "O17–Ir(s)": [2.02, 2.03]}, "own_bonds_Å": {"C1–C2": 1.41, "C2–C3": 1.51, "C3–C6": 1.54, "C6–C9": 1.57, "C9–O11": 1.45, "C9–C12": 1.53, "C12–C13": 1.46, "C13–C15": 1.44, "C15–H16": 1.4, "H16–O17": 1.25}, "bader_charge_e": -1.82, "bader_charges_e": {"C1": -0.32, "C2": -0.21, "C3": 0.07, "C6": 0.03, "C9": 0.47, "O11": -0.92, "C12": -0.25, "C13": -0.05, "C15": -0.43, "O17": -0.85}, "work_function_eV": {"clean": 5.81, "with_it": 5.13}, "d_band_centre_of_the_bonded_atoms_when_clean_eV": -2.03, "largest_move_of_a_slab_atom_Å": 0.12, "wavenumbers_cm-1": "1544i 142 178 197 230 276 279 346 364 370 381 391 409 419 421 437 485 527 534 565 587 634 648 774 831 840 871 930 958 1009 1026 1084 1111 1140 1166 1190 1247 1261 1265 1268 1305 1316 1321 1392 1415 2900 2922 2929 2966 2984 3001", "structure_Å": "C1 0.00 0.00 1.19; C2 -0.03 1.34 1.65; C3 -0.42 1.84 3.02; H4 0.50 1.91 3.64; H5 -1.05 1.06 3.48; C6 -1.13 3.21 3.07; H7 -0.48 3.95 2.58; H8 -1.23 3.50 4.12; C9 -2.55 3.28 2.41; H10 -3.34 3.25 3.19; O11 -2.77 2.09 1.62; C12 -2.68 4.54 1.55; C13 -3.19 5.82 2.03; H14 -3.84 5.83 2.91; C15 -2.74 7.07 1.46; H16 -2.78 8.44 1.78; O17 -2.76 9.66 1.51; Ir(s) -1.40 -0.92 0.07; Ir(s) 1.34 -0.95 0.09; Ir(s) -1.34 1.84 0.09; Ir(s) 1.34 1.85 0.11; Ir(s) -4.20 1.80 0.08; Ir(s) -4.18 4.51 0.06; Ir(s) -1.37 4.54 -0.02; Ir(s) -4.22 7.22 0.05; Ir(s) -1.33 7.20 0.05; Ir(s) -4.18 9.98 0.09; Ir(s) -1.35 9.96 0.09"}}, "notes": ["Whatever has over nine atoms other than H is in a wider cell than the rest. Each energy is taken against its own cell's clean slab."], "run_times": ["a search for a fragment's poses with the learned potential PET-MAD (141 atoms): 934 s on 16 vCPUs (AMD EPYC).", "a search for a step's saddles with the learned potential PET-MAD (142 atoms): 1,294 s on 16 vCPUs (AMD EPYC).", "rev-vdW-DF2 search for a saddle and its ends in our DFT code, with the learned potential PET-MAD choosing the steps (142 atoms): 1,414 s on 16 vCPUs (AMD EPYC).", "rev-vdW-DF2 relaxation of a slab in our DFT code (125 atoms): 186 s on 16 vCPUs (Intel Xeon).", "a run of our DFT code that needed more memory, 2 runs (125 to 142 atoms): 450 to 630 s each on 16 vCPUs (Intel Xeon).", "rev-vdW-DF2 single point on a slab in our DFT code, with a search for lower electronic states, 2 runs (125 to 142 atoms): 499 to 863 s each on 32 vCPUs (AMD EPYC, Intel Xeon).", "r²SCAN+rVV10 single point on a slab in our DFT code, with a search for lower electronic states, 2 runs (125 to 142 atoms): 405 to 510 s each on 16 vCPUs (AMD EPYC).", "optB88-vdW single point on a slab in our DFT code, with a search for lower electronic states, 2 runs (125 to 142 atoms): 155 to 471 s each on 16 vCPUs (AMD EPYC, Intel Xeon).", "RPBE single point on a slab in our DFT code, with a search for lower electronic states, 2 runs (125 to 142 atoms): 187 to 231 s each on 16 vCPUs (AMD EPYC, Intel Xeon).", "rev-vdW-DF2 single point on a slab in our DFT code, with a search for lower electronic states (125 atoms): 291 s on 16 vCPUs (Intel Xeon).", "searches for saddles and their ends with a learned potential, and not DFT (142 atoms): 6 s on one shared H100.", "rev-vdW-DF2 force constants of an adsorbate by finite differences in our DFT code, 3 runs (142 atoms): 2,439 to 2,905 s each on 16 vCPUs (Intel Xeon)."]}